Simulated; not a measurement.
{"material": "amorphous Ni₅₀B₂₈W₂₂", "nominal_atomic_percent": {"B": 28.0, "Ni": 50.0, "W": 22.0}, "how_its_cells_were_made": "The learned potential PET-MAD-S 1.6 cooled 6 melts of about 100 atoms (starting temperature 3600 to 4200 K) at 98 to 120 K/ps, with its pressure corrected to DFT's, to 45% of their starting temperature, and then to 300 K in a few ps. VASP, in r²SCAN at one k-point, without spin, then relaxed each glass's atoms and volume at 0 K. So fast a quench leaves more disorder than a real glass has, and the composition may really crystallise or unmix.", "cell": "Number 4 of 6. One cell's values scatter about the glass's.", "atoms_in_the_cell": {"B": 28, "Ni": 50, "W": 22}, "structure": {"method": "A learned potential's quench, relaxed in r²SCAN by VASP.", "cubic_cell_side_angstrom": 10.136, "positions_angstrom": {"B": [[3.96, 8.65, 1.48], [3.39, 3.01, 3.32], [5.58, 7.33, 9.0], [5.72, 9.25, 5.08], [8.86, 5.14, 6.07], [7.59, 9.24, 2.0], [2.3, 8.29, 8.96], [5.97, 2.55, 1.53], [5.9, 3.6, 6.38], [4.28, 3.25, 8.76], [8.06, 1.37, 7.54], [0.74, 2.55, 8.4], [6.63, 2.41, 3.17], [2.93, 0.84, 0.03], [8.79, 0.35, 9.33], [8.86, 7.34, 8.49], [6.42, 7.3, 5.18], [9.22, 4.74, 0.23], [3.73, 0.27, 1.49], [1.53, 6.2, 1.78], [6.42, 5.78, 1.62], [0.45, 5.03, 6.08], [9.61, 3.1, 1.23], [3.89, 1.78, 6.1], [1.63, 0.16, 5.69], [9.69, 7.92, 4.29], [4.57, 5.73, 2.04], [6.71, 2.69, 0.02]], "Ni": [[6.73, 0.72, 8.97], [7.45, 4.5, 7.29], [2.8, 2.2, 1.5], [0.89, 2.82, 2.68], [6.09, 2.9, 8.24], [1.89, 8.61, 4.61], [1.99, 1.81, 6.76], [2.16, 0.13, 8.51], [9.65, 4.21, 4.26], [4.45, 7.59, 5.13], [0.17, 8.75, 8.79], [3.96, 3.7, 6.81], [1.49, 4.16, 7.53], [8.18, 6.4, 4.66], [4.02, 9.48, 3.47], [6.81, 0.49, 3.79], [5.53, 7.39, 1.06], [6.17, 8.34, 3.32], [10.03, 5.01, 2.12], [2.88, 1.31, 4.4], [3.86, 5.13, 4.31], [5.17, 3.91, 2.76], [1.4, 0.33, 2.62], [9.52, 5.26, 8.29], [3.86, 7.33, 7.85], [5.47, 5.5, 8.21], [1.79, 8.48, 7.01], [5.87, 8.7, 7.27], [7.45, 6.86, 7.1], [3.25, 4.94, 8.74], [4.76, 1.54, 2.73], [4.81, 1.77, 0.13], [8.71, 2.24, 3.44], [2.03, 9.18, 0.66], [5.78, 9.89, 1.37], [9.54, 9.36, 0.91], [0.51, 1.53, 4.75], [2.76, 4.6, 2.22], [6.12, 5.97, 3.54], [10.04, 0.84, 7.8], [4.94, 2.74, 4.79], [7.75, 8.77, 5.23], [8.41, 1.08, 5.56], [2.55, 2.51, 9.17], [4.31, 1.28, 8.02], [10.02, 9.5, 5.8], [8.22, 9.35, 7.58], [5.54, 5.6, 5.89], [1.46, 6.54, 8.43], [0.7, 8.08, 2.48]], "W": [[7.43, 5.93, 9.73], [1.95, 3.66, 4.99], [0.96, 6.14, 4.05], [8.69, 2.85, 9.18], [7.66, 4.04, 1.81], [4.41, 9.24, 9.48], [0.54, 1.35, 0.32], [1.26, 4.35, 0.09], [9.28, 9.91, 3.37], [9.9, 7.19, 6.46], [7.25, 3.93, 4.7], [8.24, 7.18, 2.18], [3.75, 9.7, 6.21], [7.91, 1.23, 1.29], [2.51, 6.15, 6.12], [7.41, 8.58, 9.86], [6.13, 1.01, 6.32], [10.08, 6.89, 0.3], [3.22, 7.18, 2.99], [3.14, 6.7, 0.34], [9.5, 3.04, 6.55], [5.14, 4.46, 0.3]]}}, "density": {"method": "The volume that VASP's r²SCAN gave after the learned potential's quench.", "known_error": "Against 31 measured amorphous metals it was 3% high on average, and its root-mean-square error in a change was 9%.", "g_per_cm3": 11.6}, "resistivity": {"method": "Calculated by the Kubo–Greenwood formula, in r²SCAN without spin, by our plane-wave PAW DFT code, at 500 eV on a shifted 3×3×3 mesh. The formula's delta function is broadened to a half-width of 0.1 eV at 1/e of its height. The conductivity is averaged over the axes. The structure is VASP's relaxed one, with no thermal motion, so the temperature enters only by the Fermi function. Spin–orbit coupling, localisation beyond the cell, and a real sample's impurities, voids and surfaces are left out.", "known_error": "It narrowly missed our bar on 93 measured amorphous metals with under 40% of Mn, Fe and Co. It was about 10% low on average, and the root-mean-square error of the logarithm was 26% (32% among films), against 53% for one constant. By a split made afterwards, the 71 that are based on transition metals give 21% against 28%, with 83% of clearly different pairs in the right order, where our bar is 85%. All ten that measure over 300 µΩ cm came out at 0.4 to 0.7 of that. Only one of the 93 held nitrogen, and none was a boride or phosphide of an early transition metal.", "at_300_k_microohm_cm": 166.0, "at_other_broadenings_microohm_cm": {"0.05 eV": 172.0, "0.2 eV": 159.0, "0.4 eV": 152.0}, "notes_on_the_results": {"cautions": ["Among the checked alloys that were calculated at 100 to 200 µΩ cm, one constant did as well as this method (22%), so a small difference from another such alloy may not be real."]}}, "density_of_states": {"method": "Our sums over the same levels, in r²SCAN without spin, by our plane-wave PAW DFT code, each broadened by exp(−x²/s²) with s = 0.15 eV, and counting both spins.", "known_error": "It wasn't checked against measurements. A measured Sommerfeld coefficient is larger than the bare one, by the electrons' coupling to vibrations and spins.", "at_the_fermi_level_per_ev_and_atom": 0.6}, "run_times": ["r²SCAN ground state and Kubo–Greenwood sums in our DFT code (100 atoms): 146 s on 16 vCPUs (AMD EPYC)."]}